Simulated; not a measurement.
{"formula": "C26H28CdN4O8", "space_group": "P-1", "property": "Bader charges", "method": {"name": "r²SCAN+rVV10, with Bader's analysis of the density", "program": "our DFT code", "known_error": "In our tests on over 100 crystals, our DFT code's and VASP's mean charges of an element differed by 0.01 e in the median, and by about 0.3 e at most, in perchlorates, where our DFT code's match a calculation with all the electrons."}, "notes": ["Sites are numbered by element in the order of the structure's list, and are given only where an element's atoms differ by 0.05 e or more.", "A Bader charge is not an oxidation state: in a salt it's usually smaller, and in an alloy it also counts how the atoms share the space.", "Our own script averages the atoms' charges, and gives any maximum of the density on a bond between two like atoms of a non-metal or metalloid to those atoms.", "The remaining notes are on the crystal's structure and ground state.", "The gap in r²SCAN+rVV10 is typically 20 to 30% too narrow, by our tests."], "structure": {"cell": {"a": 7.337, "b": 8.698, "c": 11.028, "alpha": 95.07, "beta": 102.85, "gamma": 112.11}, "sites": [["N", "2i", 0.127, 0.2812, 0.994], ["N", "2i", 0.2772, 0.5604, 0.0555], ["H", "2i", -0.0084, 0.312, 0.2058], ["H", "2i", 0.0677, 0.4636, 0.4196], ["H", "2i", 0.0963, 0.1387, 0.7437], ["H", "2i", 0.2493, 0.3401, 0.2643], ["H", "2i", 0.2154, 0.0852, 0.4226], ["H", "2i", 0.2391, 0.3252, 0.5982], ["H", "2i", 0.2292, 0.6837, 0.453], ["H", "2i", 0.3393, 0.5319, 0.4568], ["H", "2i", 0.3161, 0.9326, 1.002], ["H", "2i", 0.3264, 0.6761, 0.1119], ["H", "2i", 0.3553, 0.0151, 0.8831], ["H", "2i", 0.3533, 0.1019, 0.6546], ["H", "2i", 0.4105, 0.6347, 0.6684], ["H", "2i", 0.4477, 0.7691, 0.8847], ["Cd", "1a", 0, 0, 0], ["C", "2i", 0.1507, 0.3972, 0.2149], ["C", "2i", 0.1819, 0.4104, 0.0873], ["C", "2i", 0.1727, 0.2748, 0.7737], ["C", "2i", 0.1908, 0.3511, 0.8948], ["C", "2i", 0.2093, 0.5592, 0.4092], ["C", "2i", 0.2518, 0.38, 0.6936], ["C", "2i", 0.2869, 0.5282, 0.9329], ["C", "2i", 0.3399, 0.048, 0.4576], ["C", "2i", 0.3405, 0.9819, 0.2316], ["C", "2i", 0.3486, 0.5562, 0.733], ["C", "2i", 0.3697, 0.6335, 0.8539], ["C", "2i", 0.4152, 0.0562, 0.5861], ["C", "2i", 0.424, 0.9916, 0.3705], ["O", "2i", 0.2156, 0.0477, 0.2005], ["O", "2i", 0.2009, 0.5608, 0.2803], ["O", "2i", 0.2478, 0.9524, 0.9206], ["O", "2i", 0.402, 0.9096, 0.154]], "relaxed_in": "r²SCAN+rVV10", "starting_structure": "a measured one from the Crystallography Open Database"}, "values": {"mean_charges_e": {"N": -1.33, "H": 0.17, "Cd": 1.38, "C": 0.35, "O": -1.24}, "charges_of_unlike_sites_e": {"H1": 0.09, "H2": 0.02, "H3": 0.07, "H4": 0.07, "H5": 0.07, "H6": 0.03, "H7": 0.05, "H8": 0.0, "H9": 0.63, "H10": 0.54, "H11": 0.63, "H12": 0.08, "H13": 0.04, "H14": 0.07, "C1": 0.54, "C2": 1.13, "C3": -0.02, "C4": 0.43, "C5": 0.5, "C6": -0.03, "C7": 0.39, "C8": -0.04, "C9": 1.72, "C10": -0.03, "C11": 0.01, "C12": -0.03, "C13": -0.03, "O1": -1.26, "O2": -1.13, "O3": -1.26, "O4": -1.29}, "mean_basin_volumes_Å3": {"N": 13.7, "H": 5.6, "Cd": 14.6, "C": 9.5, "O": 15.6}}, "ground_state": {"method": "r²SCAN+rVV10", "program": "our DFT code", "energy_above_hull_meV_per_atom": 161, "magnetic_order": "none"}, "notes_on_the_results": {"notes": ["The basins leave out 4% of the cell, where the density is under 0.001 electrons per bohr³."]}, "run_times": {"this_property": ["Our DFT code, r²SCAN+rVV10 single point with Bader charges (67 atoms, 60 k-points): 38 s on 16 vCPUs (AMD EPYC)."]}}